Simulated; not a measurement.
{"material": "amorphous Ge₂₃Si₅Te₆₂Se₁₀", "family": "infrared chalcogenide glasses", "design": {"base": "Te", "second": "Se", "second_percent": 10, "third": "Ge", "third_percent": 23, "fourth": "Si", "fourth_percent": 5}, "nominal_atomic_percent": {"Ge": 23.0, "Se": 10.0, "Si": 5.0, "Te": 62.0}, "method": "One cell of this glass, which learned potentials quenched from the melt and DFT then relaxed. One cell's values scatter about the glass's. The melts were cooled under a load, which was chosen to bring six trial glasses near their measured densities. So fast a quench leaves more disorder than a real glass has, and the composition may really crystallise or unmix. VASP then calculated the cells in r²SCAN+rVV10 at one k-point, without spin. A cell counts as relaxed if no force is over 0.15 eV/Å. A learned potential proposes how the ions follow a strain or a field, and directions in which it slides are pinned. That can leave one cell's modulus a fifth too high. The moduli are Voigt's averages, an upper bound. Neighbours are counted within 0.4 Å of the sum of their covalent radii but not across four-membered rings, and their means are over the atoms. The mean bond length averages each kind of bond's median. The formation energy is from the elements' crystals and molecules, whose runs had their own cutoff and k-meshes, with no correction. The electrons' responses are plain r²SCAN's. The spectrum is of independent electrons on a finer mesh, with the empty bands raised by HSE06's shift. Tauc's line is fitted where α is 100,000 to 400,000 per cm. The index is at 1550 nm, from that spectrum alone. The index leaves out the defects' absorption, below the Tauc gap or under 0.25 eV in r²SCAN. A nearly gapless cell's index can be a fifth from the others'.", "check_against_measurements": {"summary": "Against measurements on chalcogenide films and glasses, this method's mean error, and its root-mean-square error in a change, were: density 3% low and 4% (32 cases, and 1 with no value); Young's modulus 14% low and 20% (32 cases); index 7% high and 11% (18 cases); dielectric constant κ 4% high and 24% (8 cases, and 2 with no value); Tauc gap 22% low and 29% (27 cases). Over amorphous materials of all sorts, they were 1% high and 2% for 50 bond lengths, and 1% high and 13% for 53 coordination numbers. Between like materials the Tauc gap did no better than predicting no change. There were too few cases to judge dielectric constant κ. No formation energy or thermal conductivity was compared.", "properties": {"density": {"bar": "met", "least_change_taken_as_resolved": "10%"}, "Young's modulus": {"bar": "missed, with an error in a change of 20%, against a bar of 13% and 44% for predicting no change", "least_change_taken_as_resolved": "22%"}, "refractive index": {"bar": "missed, with an error in a change of 11%, against a bar of 3.5% and 22% for predicting no change", "least_change_taken_as_resolved": "13%"}, "mean bond length": {"bar": "missed, with an error in a change of 2.7% among films, against a bar of 2% and 22% for predicting no change", "least_change_taken_as_resolved": "4%"}, "mean coordination number": {"bar": "missed, with an error in a change of 13% (15% among films), against a bar of 10% and 69% for predicting no change", "least_change_taken_as_resolved": "17%"}}, "failed": {"Tauc gap, between like materials": "an error in a change of 29%, against a bar of 9% and 24% for predicting no change"}}, "atoms_in_the_cell": {"Ge": 23, "Se": 10, "Si": 5, "Te": 62}, "density_g_per_cm3": 5.074, "youngs_modulus_gpa": 16.61, "mean_coordination": 2.64, "mean_bond_length_angstrom": 2.615, "formation_energy_ev_per_atom": 0.004, "static_dielectric_constant": 18.588, "refractive_index": 3.595, "tauc_gap_ev": 0.893, "bulk_modulus_gpa": 13.985, "shear_modulus_gpa": 6.379, "electronic_dielectric_constant": 12.42, "hse06_gap_between_levels_at_gamma_ev": 0.919, "failures": [], "structure_from_the_learned_potential": {"cubic_cell_side_angstrom": 15.016, "positions_angstrom": {"Ge": [[6.231, 14.956, 12.02], [11.664, 14.904, 6.188], [12.605, 7.44, 4.728], [3.913, 3.244, 1.546], [5.223, 11.343, 3.237], [11.899, 9.361, 12.884], [10.394, 5.371, 13.054], [9.459, 8.905, 9.628], [13.583, 12.579, 14.169], [14.5, 1.679, 6.387], [11.932, 3.63, 9.976], [1.155, 6.062, 1.538], [9.619, 7.229, 6.557], [14.152, 9.062, 3.683], [14.495, 11.366, 1.144], [2.104, 13.163, 14.953], [7.34, 4.449, 3.386], [8.917, 12.914, 7.42], [4.475, 4.892, 14.804], [3.073, 0.503, 7.167], [1.996, 9.048, 8.865], [8.406, 13.007, 4.372], [0.477, 10.562, 11.307]], "Se": [[13.24, 5.164, 4.289], [12.969, 9.649, 1.712], [5.179, 14.862, 6.244], [2.947, 2.033, 9.01], [0.098, 3.86, 7.263], [4.322, 4.454, 6.246], [8.167, 4.076, 5.639], [11.629, 9.347, 10.508], [6.423, 3.551, 8.912], [9.727, 9.614, 7.403]], "Si": [[9.077, 14.023, 11.024], [13.225, 4.925, 6.576], [6.483, 4.792, 6.97], [4.202, 3.855, 8.447], [4.155, 12.811, 6.5]], "Te": [[9.823, 4.65, 2.413], [7.011, 8.47, 12.924], [4.21, 12.327, 13.579], [8.947, 0.687, 3.993], [10.706, 7.679, 14.462], [10.638, 12.772, 9.55], [5.681, 11.075, 7.457], [3.456, 8.89, 6.718], [10.967, 12.452, 5.549], [11.184, 11.739, 13.698], [9.092, 0.427, 0.945], [3.48, 5.678, 10.08], [7.239, 14.998, 9.629], [14.441, 13.103, 3.107], [14.014, 2.285, 10.851], [14.557, 11.171, 5.148], [9.607, 2.838, 10.845], [7.708, 13.014, 12.936], [13.413, 0.011, 0.025], [0.089, 13.013, 12.098], [3.261, 1.233, 0.042], [7.242, 9.838, 10.555], [11.506, 14.369, 1.916], [1.603, 8.154, 3.229], [11.925, 6.104, 10.813], [0.299, 4.287, 12.217], [10.516, 0.72, 12.294], [5.838, 6.504, 3.09], [13.659, 6.393, 0.649], [8.905, 11.93, 1.871], [1.885, 4.029, 2.99], [2.229, 13.239, 8.06], [10.255, 8.048, 3.883], [1.443, 7.042, 5.857], [9.924, 3.024, 0.218], [3.02, 9.916, 11.104], [1.656, 1.074, 5.11], [5.996, 2.285, 2.794], [9.246, 6.295, 9.312], [1.075, 6.582, 9.037], [3.021, 11.952, 4.394], [6.91, 7.198, 7.556], [11.323, 3.549, 7.451], [4.978, 9.647, 1.292], [2.595, 6.625, 14.42], [12.751, 1.531, 4.457], [9.277, 0.644, 6.944], [7.66, 5.8, 12.384], [6.834, 10.129, 4.925], [3.762, 14.299, 11.709], [12.792, 7.305, 7.356], [6.788, 5.996, 0.239], [3.331, 14.422, 2.191], [13.625, 3.966, 14.433], [7.756, 9.342, 2.096], [6.825, 2.178, 13.276], [6.127, 13.498, 2.066], [1.882, 10.58, 0.649], [14.783, 10.409, 8.796], [13.474, 14.956, 8.091], [4.445, 3.437, 12.624], [14.464, 8.834, 12.957]]}}, "structure_relaxed_by_dft": {"cubic_cell_side_angstrom": 15.096, "positions_angstrom": {"Ge": [[6.265, 15.083, 12.11], [11.669, 14.962, 6.223], [12.664, 7.556, 4.738], [3.85, 3.289, 1.642], [5.261, 11.382, 3.236], [12.133, 9.417, 12.823], [10.469, 5.335, 13.077], [9.663, 8.976, 9.71], [13.768, 12.583, 14.094], [14.595, 1.63, 6.373], [12.082, 3.615, 9.984], [1.025, 6.078, 1.559], [9.692, 7.267, 6.662], [14.257, 9.141, 3.668], [14.644, 11.353, 1.016], [2.084, 13.189, 0.001], [7.144, 4.465, 3.589], [8.922, 13.016, 7.485], [4.451, 4.936, 14.983], [3.13, 0.439, 7.189], [2.159, 8.979, 8.804], [8.33, 13.284, 4.391], [0.603, 10.629, 11.189]], "Se": [[13.206, 5.245, 4.252], [13.082, 9.67, 1.665], [5.207, 14.783, 6.237], [2.984, 1.907, 9.089], [0.089, 3.856, 7.159], [4.247, 4.562, 6.536], [7.996, 4.075, 5.826], [11.882, 9.422, 10.462], [6.391, 3.588, 9.153], [9.871, 9.644, 7.46]], "Si": [[9.148, 14.14, 11.122], [13.264, 4.924, 6.531], [6.42, 4.874, 7.239], [4.168, 3.816, 8.689], [4.139, 12.754, 6.477]], "Te": [[9.694, 4.612, 2.811], [7.147, 8.517, 13.04], [4.089, 12.359, 13.572], [9.084, 0.796, 3.864], [10.83, 7.746, 14.305], [10.676, 12.887, 9.616], [5.707, 11.027, 7.419], [3.601, 8.737, 6.641], [10.909, 12.543, 5.574], [11.334, 11.69, 13.857], [9.131, 0.631, 0.906], [3.25, 5.497, 10.392], [7.303, 0.004, 9.719], [14.435, 13.183, 2.924], [14.166, 2.257, 10.836], [14.55, 11.345, 5.044], [9.748, 2.861, 10.878], [7.766, 13.168, 13.073], [13.617, 15.032, 15.012], [15.077, 13.064, 11.879], [3.327, 1.254, 0.076], [7.524, 9.984, 10.714], [11.595, 14.506, 1.708], [1.612, 8.189, 3.239], [12.087, 6.048, 10.928], [0.294, 4.168, 12.383], [10.529, 0.786, 12.442], [5.713, 6.539, 3.16], [13.644, 6.459, 0.529], [8.895, 12.193, 1.865], [1.734, 4.016, 2.991], [2.221, 13.255, 8.051], [10.382, 8.402, 4.024], [1.413, 7.055, 5.857], [9.884, 3.344, 0.425], [3.162, 9.981, 11.013], [1.71, 1.041, 5.125], [5.897, 2.288, 2.918], [9.326, 6.353, 9.44], [1.069, 6.6, 9.066], [3.005, 11.89, 4.365], [6.922, 7.255, 7.875], [11.38, 3.548, 7.46], [5.169, 9.702, 1.239], [2.488, 6.545, 14.519], [12.831, 1.443, 4.451], [9.28, 0.668, 6.932], [7.669, 5.836, 12.52], [6.967, 10.248, 4.907], [3.769, 14.458, 11.839], [12.818, 7.293, 7.354], [6.757, 6.082, 0.354], [3.298, 14.494, 2.198], [13.651, 3.93, 14.582], [7.914, 9.564, 1.96], [6.913, 2.246, 13.347], [6.098, 13.585, 2.042], [1.997, 10.594, 0.777], [15.041, 10.386, 8.676], [13.539, 15.002, 8.079], [4.469, 3.448, 12.784], [14.718, 8.929, 12.926]]}}, "run_times": ["melt and quench on a learned NEP in LAMMPS, and an anneal on PET-MAD-S 1.6, 6 runs (100 atoms): 1,268 to 1,319 s each on 4 vCPUs (AMD EPYC).", "r²SCAN+rVV10 relaxation in VASP, 6 runs (100 atoms): 1,174 to 2,327 s each on 16 vCPUs (AMD EPYC, Intel Xeon).", "r²SCAN response to a field in VASP, 4 runs (100 atoms): 1,383 to 4,339 s each on 16 vCPUs (AMD EPYC, Intel Xeon).", "r²SCAN+rVV10 force constants in VASP, 4 runs (100 atoms): 738 to 1,265 s each on 16 vCPUs (AMD EPYC).", "r²SCAN+rVV10 elastic constants in VASP, 6 runs (100 atoms): 805 to 2,153 s each on 16 vCPUs (AMD EPYC, Intel Xeon).", "HSE06 levels in VASP, 4 runs (100 atoms): 195 to 296 s each on 16 vCPUs (AMD EPYC, Intel Xeon).", "r²SCAN optical spectrum in VASP, 4 runs (100 atoms): 422 to 807 s each on 16 vCPUs (AMD EPYC, Intel Xeon)."]}